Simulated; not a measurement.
{"material": "amorphous SiO₂/largely crystalline HfO₂ with an oxide layer of 75% Mg and 25% La", "family": "dipole layers between amorphous silica and largely crystalline hafnia", "design": {"dopant": "La", "codopant": "Mg", "share": 75}, "added_cations_1e14_per_cm2": {"La": 1.81, "Mg": 5.44}, "method": "Learned potentials made this structure. NEP89 quenched the two films, and PET-MAD relaxed them, and then, with every mass set to 25 u, melted the middle of the stack at 5000 K, held it at 3200 K for 4.5 ps, cooled it to 1400 K in 9 ps and then to 100 K, and relaxed it. r²SCAN at 500 eV (PAW, Γ point, dipole correction) then relaxed it for up to 12 steps, towards 0.12 eV/Å. Atoms tagged 0 stayed where the potentials put them, and those tagged 2 moved as one body. The undoped stacks' and crystalline oxides' values were calculated beforehand in the DFT code, with the same PAW files. A threshold shift is the vacuum step of a blank, which is the same stack with a layer of HfO₂, less this stack's.", "check_against_measurements": "This method missed its check: for six elements, differences between mean shifts were 0.32 V off, where 0.25 was allowed and predicting no change gives 0.44. That supports a large change's direction, and not its size. The other quantities are unchecked.", "limits": "There is no silicon channel, gate metal or fixed charge, and the layer was put at the interface by hand. The potentials have no explicit long-range electrostatics. PET-MAD's energies favour large dipoles more than r²SCAN's do, so it probably exaggerates differences between layers. The slab's free faces can set its gap. The melt's height is fixed by an assumed volume for each oxide, which the added thickness mostly repeats.", "note": "This is one small glass. Its step scatters from glass to glass by 0.6 to 1.2 V, depending on the layer, so only the mean of many is a prediction. A state's shares are as the DFT code divides it among the atoms, and another division would give other shares.", "zero_of_the_shifts": "The blank only adds HfO₂ to HfO₂, which should shift nothing, yet its vacuum step lies 0.26 ± 0.05 V from that of the stack with no layer, for an unknown cause. So the zero of these shifts is unsure by about that much, and those from the blank were mostly more negative than the measured ones.", "threshold_shift_of_all_cells_V": {"mean": -0.414, "standard_error": 0.083, "cells": 127, "mean_from_the_stack_with_no_layer": -0.152}, "r2SCAN": {"vacuum_step_hafnia_less_silica_eV": -1.481, "slab_gap_eV": 4.184, "highest_filled_state_shares": {"Si": 0.04, "O": 0.95, "Hf": 0.0, "Mg": 0.01, "La": 0.0}, "lowest_empty_state_shares": {"Si": 0.0, "O": 0.4, "Hf": 0.57, "Mg": 0.0, "La": 0.03}, "threshold_shift_V": -0.384, "largest_force_left_eV_per_angstrom": 0.157, "dopants": {"La": {"effective_coordination_number": 5.68, "oxygen_bond_angstrom": 2.48, "share_of_its_oxygens_on_Si": 0.53, "share_of_its_oxygens_on_Hf": 0.53}, "Mg": {"effective_coordination_number": 4.07, "oxygen_bond_angstrom": 2.024, "share_of_its_oxygens_on_Si": 0.67, "share_of_its_oxygens_on_Hf": 0.38}}, "Si_O_Si_bridges": 41, "oxygens_on_one_Si": 14, "O_O_bonds": 0}, "structure_from_the_learned_potentials": {"cell_angstrom": [10.5, 10.5, 29.0], "elements": "Si O O O O Si O Si O O O O O O O O Si O O O O Si Si O Si Si Si Si O O O O O O O O O Si O O O Si Si O O O Si O Si Si Si Si O O Si O O O O O O O Si Si O O Si Si O Si O O O O O O O Hf O O O O O O Hf Hf Hf Hf Hf Hf Hf O O Hf Hf Hf Hf Hf Hf Hf Hf Hf Hf O O O O O Hf O O O Hf O O Hf O O O O O O O O O O O O O Hf O O Hf O O O O O Hf O O O O O O Mg O O Mg O La O Mg Mg O O Mg Mg O O La", "tags": "00000110011001011111111110001000100000011011111001110100100101001111111022111212111212111222212111111221221221112122111222122212221122221112211211111111111111111", "positions_angstrom": [[9.438, 1.567, 7.633], [3.667, 6.087, 7.792], [10.252, 8.343, 6.012], [7.912, 2.169, 7.786], [0.241, 3.894, 8.914], [2.175, 7.763, 13.669], [4.9, 1.724, 14.979], [0.986, 3.529, 7.541], [6.335, 0.138, 7.547], [7.383, 5.581, 11.074], [4.754, 10.388, 10.663], [3.45, 8.221, 9.316], [4.907, 9.695, 5.656], [0.002, 9.101, 12.24], [9.073, 8.654, 8.512], [0.987, 2.446, 11.188], [3.784, 4.986, 13.065], [5.401, 10.088, 13.628], [8.94, 7.362, 16.076], [2.578, 1.11, 12.922], [2.459, 8.53, 12.188], [5.91, 6.268, 11.29], [5.766, 1.194, 13.657], [9.772, 6.203, 11.956], [8.955, 5.379, 10.693], [6.342, 1.71, 7.903], [2.511, 9.424, 8.726], [1.383, 8.343, 6.216], [3.054, 8.675, 14.699], [2.467, 2.821, 7.663], [5.47, 8.047, 7.596], [5.261, 2.635, 7.086], [5.558, 1.899, 12.22], [9.355, 0.16, 6.852], [1.267, 4.969, 6.867], [10.402, 2.577, 6.777], [9.43, 6.233, 9.253], [3.481, 10.419, 6.067], [10.253, 1.352, 9.027], [1.823, 10.07, 10.078], [5.394, 6.563, 9.775], [2.72, 5.62, 6.546], [8.095, 0.916, 15.287], [9.248, 3.762, 10.747], [5.92, 1.933, 9.476], [5.791, 7.536, 12.281], [2.474, 2.321, 11.904], [7.583, 8.795, 6.267], [6.082, 9.27, 6.732], [4.964, 1.451, 10.718], [1.251, 9.004, 11.175], [9.612, 7.757, 9.652], [2.229, 6.995, 5.782], [7.386, 1.375, 13.914], [9.071, 9.065, 6.923], [2.196, 9.582, 5.497], [2.701, 3.77, 12.784], [1.453, 8.596, 7.822], [3.56, 4.339, 5.879], [8.586, 8.184, 10.857], [3.37, 10.364, 7.708], [0.64, 7.863, 10.19], [4.518, 7.212, 8.605], [3.714, 2.834, 6.566], [8.536, 7.75, 13.544], [4.874, 5.139, 11.907], [9.386, 7.853, 12.214], [8.87, 3.942, 15.809], [4.356, 4.742, 14.559], [10.416, 2.781, 10.043], [3.554, 2.307, 10.69], [3.457, 1.497, 5.636], [0.31, 9.68, 21.476], [3.814, 1.906, 21.684], [2.376, 6.171, 16.538], [0.373, 8.529, 17.63], [7.314, 1.842, 18.356], [7.313, 0.433, 23.065], [1.984, 1.751, 15.736], [7.308, 9.679, 21.478], [5.52, 3.164, 19.866], [7.519, 6.142, 18.619], [2.045, 3.074, 19.89], [5.56, 6.84, 23.496], [7.014, 4.112, 18.825], [3.812, 0.432, 23.064], [9.32, 2.072, 18.127], [7.266, 10.198, 19.419], [1.835, 7.084, 18.21], [2.061, 8.271, 21.961], [9.061, 3.024, 21.98], [9.059, 4.398, 23.45], [2.062, 1.583, 23.5], [8.988, 7.39, 18.049], [5.561, 8.27, 21.96], [0.311, 9.848, 19.331], [2.076, 1.621, 17.718], [5.441, 1.662, 17.176], [5.791, 7.277, 18.253], [3.789, 4.129, 19.383], [3.791, 9.746, 19.203], [7.31, 5.69, 23.075], [3.81, 5.69, 23.075], [5.543, 8.528, 19.843], [9.06, 6.839, 23.496], [5.559, 9.644, 23.428], [8.996, 10.112, 15.159], [2.059, 4.398, 23.449], [5.562, 3.022, 21.981], [3.799, 8.083, 17.888], [0.626, 3.219, 17.775], [0.211, 0.651, 17.697], [0.31, 5.689, 23.074], [2.287, 5.553, 19.393], [3.809, 4.43, 21.495], [0.312, 0.433, 23.064], [9.169, 8.51, 19.789], [8.663, 4.074, 17.42], [2.808, 6.29, 13.362], [0.31, 4.431, 21.494], [5.56, 4.398, 23.449], [7.311, 4.432, 21.494], [1.992, 8.432, 19.8], [0.311, 1.908, 21.685], [9.064, 9.643, 23.429], [2.06, 6.839, 23.494], [3.583, 3.046, 17.662], [3.811, 7.154, 21.679], [0.31, 7.153, 21.677], [9.061, 8.269, 21.961], [9.114, 0.562, 19.577], [9.15, 3.383, 19.766], [2.063, 3.022, 21.981], [9.062, 1.582, 23.502], [7.31, 7.153, 21.678], [7.313, 1.908, 21.686], [10.483, 6.108, 18.529], [3.714, 0.36, 17.311], [0.495, 4.394, 19.422], [5.564, 1.582, 23.503], [2.062, 9.645, 23.429], [5.145, 5.508, 18.844], [10.272, 4.509, 15.223], [3.806, 9.678, 21.476], [6.06, 3.639, 17.084], [9.473, 6.202, 14.467], [0.693, 7.547, 14.283], [5.677, 6.939, 16.186], [10.306, 8.765, 15.614], [7.308, 8.771, 17.929], [2.076, 4.019, 15.446], [6.84, 0.452, 16.239], [4.65, 9.11, 12.01], [3.772, 7.371, 15.952], [2.122, 0.39, 19.401], [7.796, 4.771, 14.953], [3.182, 0.552, 14.677], [5.962, 4.924, 15.589], [5.437, 0.461, 19.05], [8.913, 2.227, 15.875], [6.917, 8.58, 14.848]]}, "structure_after_r2SCAN": {"cell_angstrom": [10.5, 10.5, 29.0], "elements": "Si O O O O Si O Si O O O O O O O O Si O O O O Si Si O Si Si Si Si O O O O O O O O O Si O O O Si Si O O O Si O Si Si Si Si O O Si O O O O O O O Si Si O O Si Si O Si O O O O O O O Hf O O O O O O Hf Hf Hf Hf Hf Hf Hf O O Hf Hf Hf Hf Hf Hf Hf Hf Hf Hf O O O O O Hf O O O Hf O O Hf O O O O O O O O O O O O O Hf O O Hf O O O O O Hf O O O O O O Mg O O Mg O La O Mg Mg O O Mg Mg O O La", "tags": "00000110011001011111111110001000100000011011111001110100100101001111111022111212111212111222212111111221221221112122111222122212221122221112211211111111111111111", "positions_angstrom": [[9.438, 1.567, 7.633], [3.667, 6.087, 7.792], [10.252, 8.343, 6.012], [7.912, 2.169, 7.786], [0.241, 3.894, 8.914], [2.299, 7.372, 13.429], [5.151, 1.587, 14.859], [0.986, 3.529, 7.541], [6.335, 0.138, 7.547], [7.439, 5.496, 10.985], [4.968, 10.18, 10.57], [3.45, 8.221, 9.316], [4.907, 9.695, 5.656], [0.08, 9.026, 12.266], [9.073, 8.654, 8.512], [1.022, 2.344, 11.124], [3.866, 4.694, 12.812], [5.187, 9.888, 13.547], [9.152, 6.727, 15.806], [2.555, 0.803, 12.768], [2.543, 8.368, 12.086], [5.95, 6.094, 11.221], [5.838, 0.91, 13.525], [9.856, 6.062, 11.887], [9.005, 5.31, 10.626], [6.342, 1.71, 7.903], [2.511, 9.424, 8.726], [1.383, 8.343, 6.216], [3.27, 8.028, 14.537], [2.467, 2.821, 7.663], [5.47, 8.047, 7.596], [5.261, 2.635, 7.086], [5.58, 1.719, 12.154], [9.355, 0.16, 6.852], [1.267, 4.969, 6.867], [10.402, 2.577, 6.777], [9.43, 6.233, 9.253], [3.481, 10.419, 6.067], [10.253, 1.352, 9.027], [1.836, 10.052, 10.09], [5.402, 6.558, 9.764], [2.72, 5.62, 6.546], [8.213, 0.397, 15.004], [9.266, 3.684, 10.735], [5.969, 1.892, 9.472], [5.786, 7.274, 12.313], [2.51, 2.015, 11.747], [7.583, 8.795, 6.267], [6.082, 9.27, 6.732], [5.048, 1.249, 10.647], [1.301, 8.949, 11.175], [9.628, 7.754, 9.646], [2.229, 6.995, 5.782], [7.488, 0.781, 13.611], [9.071, 9.065, 6.923], [2.196, 9.582, 5.497], [2.875, 3.404, 12.639], [1.453, 8.596, 7.822], [3.56, 4.339, 5.879], [8.664, 8.139, 10.898], [3.37, 10.364, 7.708], [0.664, 7.834, 10.171], [4.518, 7.212, 8.605], [3.714, 2.834, 6.566], [8.59, 7.469, 13.47], [4.994, 4.835, 11.688], [9.509, 7.73, 12.216], [9.052, 3.413, 15.502], [4.427, 4.61, 14.333], [10.431, 2.74, 10.021], [3.577, 1.98, 10.536], [3.457, 1.497, 5.636], [0.526, 8.97, 21.14], [4.03, 1.197, 21.348], [2.509, 5.452, 16.24], [0.575, 7.907, 17.336], [7.53, 1.305, 18.026], [7.529, -0.276, 22.729], [2.206, 1.077, 15.531], [7.525, 8.97, 21.142], [5.719, 2.476, 19.52], [7.724, 5.515, 18.358], [2.269, 2.395, 19.54], [5.777, 6.131, 23.16], [7.284, 3.506, 18.605], [4.028, -0.277, 22.727], [9.521, 1.45, 17.78], [7.481, 9.481, 19.1], [2.046, 6.456, 17.87], [2.277, 7.562, 21.624], [9.278, 2.315, 21.644], [9.276, 3.689, 23.113], [2.278, 0.874, 23.164], [9.186, 6.716, 17.745], [5.777, 7.561, 21.624], [0.516, 9.195, 19.014], [2.307, 0.999, 17.518], [5.636, 1.189, 17.012], [5.976, 6.61, 17.941], [4.019, 3.527, 19.066], [4.028, 9.084, 18.878], [7.526, 4.981, 22.739], [4.027, 4.981, 22.738], [5.784, 7.875, 19.523], [9.276, 6.13, 23.159], [5.776, 8.935, 23.091], [9.121, 9.606, 15.012], [2.275, 3.689, 23.113], [5.778, 2.313, 21.645], [4.004, 7.414, 17.58], [0.844, 2.602, 17.43], [0.454, 0.039, 17.423], [0.527, 4.98, 22.737], [2.492, 4.904, 19.055], [4.025, 3.721, 21.159], [0.528, -0.276, 22.727], [9.335, 7.867, 19.467], [8.901, 3.515, 17.123], [2.83, 5.945, 12.881], [0.526, 3.722, 21.158], [5.777, 3.689, 23.113], [7.528, 3.723, 21.158], [2.2, 7.755, 19.49], [0.527, 1.199, 21.349], [9.28, 8.934, 23.092], [2.276, 6.13, 23.158], [3.799, 2.451, 17.353], [4.027, 6.445, 21.342], [0.526, 6.444, 21.341], [9.277, 7.56, 21.624], [9.294, -0.094, 19.213], [9.381, 2.722, 19.442], [2.279, 2.313, 21.644], [9.278, 0.873, 23.166], [7.527, 6.444, 21.341], [7.529, 1.199, 21.35], [10.693, 5.489, 18.268], [3.972, -0.225, 17.093], [0.723, 3.756, 19.082], [5.78, 0.874, 23.166], [2.278, 8.936, 23.093], [5.367, 4.928, 18.723], [10.44, 3.976, 14.881], [4.022, 8.969, 21.139], [6.259, 3.173, 16.888], [9.586, 5.7, 14.127], [0.793, 7.187, 13.972], [5.906, 6.303, 15.91], [10.412, 8.244, 15.397], [7.483, 8.123, 17.549], [2.205, 3.309, 15.155], [6.935, -0.053, 15.946], [4.691, 8.86, 11.864], [3.982, 6.425, 15.475], [2.34, -0.298, 19.13], [7.943, 4.175, 14.632], [3.367, -0.032, 14.395], [6.121, 4.283, 15.276], [5.691, -0.187, 18.824], [9.065, 1.697, 15.545], [6.916, 8.146, 14.754]]}, "run_times": ["melt and quench of 2 cells with the learned potential PET-MAD, 64 runs (161 atoms): 1,964 to 5,217 s each on 4 vCPUs (AMD EPYC, Intel Xeon).", "r²SCAN relaxation, 127 runs (161 atoms): 102 to 968 s each on 16 vCPUs (AMD EPYC, Intel Xeon).", "HSE06 single point, 4 runs (161 atoms): 380 to 702 s each on 16 vCPUs (AMD EPYC, Intel Xeon)."]}